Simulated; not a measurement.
{"formula": "ZnF3", "space_group": "Pm-3m", "property": "relaxed structure and formation energy", "method": {"name": "r²SCAN", "program": "dft", "known_error": "On oxides and halides in our tests, it missed measured formation enthalpies by 0.07 eV per atom and volumes by 1% on average. Its competing phases and elements may have used any of our builds. Put on one zero, their energies agreed within 0.13 meV per atom in nine of ten, but about one magnetic run in fifty ended in another state."}, "notes": ["A learned potential took the relaxation's first steps, and DFT finished it. No distortion of lower symmetry was looked for, except any that an order of spins or orbitals brings, so the crystal may be unstable against one.", "The hull is built from a list of measured and predicted phases of these elements, in the same method. Most of those were relaxed by a learned potential and then loosely by DFT, which in a few left the potential's cell as it was.", "The states at the Fermi level are averaged over about 0.1 eV.", "The formation energy is relative to hcp Zn and F₂ molecules.", "Our list of phases has no other structure of this formula, so none was compared."], "caution": "Some of these results are doubtful; see the notes after them.", "structure": {"cell": {"a": 3.795}, "sites": [["Zn", "1a", 0, 0, 0], ["F", "3d", 0.5, 0, 0]], "relaxed_in": "r²SCAN", "before_relaxation": {"source": "a calculated one from the Alexandria database", "space_group": "Pm-3m", "cell": {"a": 3.893}, "sites": [["Zn", "1a", 0, 0, 0], ["F", "3d", 0.5, 0, 0]]}}, "values": {"formation_energy_eV_per_atom": -1.838, "energy_above_hull_meV_per_atom": 117, "cohesive_energy_eV_per_atom": 2.87, "band_gap_eV": 0.0, "states_at_fermi_level_per_eV_per_atom": 0.37, "unenhanced_sommerfeld_coefficient_mJ_per_K2_per_mol_of_atoms": 0.88, "density_g_per_cm3": 3.72, "volume_Å3_per_atom": 13.67, "magnetic_order": "none", "dimensions_of_bonding": 3, "is_polar": false, "nearest_neighbours_Å": {"Zn–F": 1.9}, "neighbours": {"Zn": "6 F at 1.90 Å [ZnF₆ octahedron]", "F": "2 Zn at 1.90 Å (180° apart)"}, "shortest_distances_of_other_pairs_Å": {"Zn–Zn": 3.8}, "lowest_mixture_of_other_formulas": [{"formula": "ZnF2", "space_group": "P4_2/mnm", "share_of_atoms": 0.75, "formation_energy_eV_per_atom": -2.591, "structure_is_from": "the Materials Project"}, {"formula": "F2", "space_group": "C2/c", "share_of_atoms": 0.25, "formation_energy_eV_per_atom": -0.048, "structure_is_from": "the Materials Project"}], "energy_above_that_mixture_meV_per_atom": 117}, "notes_on_the_results": {"notes": ["Through its 6 F, Zn shares corners with 6 Zn (Zn–F–Zn 180°).", "No lower state came from starting with parallel or opposed spins. The first, coarse run had moments, which died in the relaxation.", "By the formula's charges, its anions' p bands have holes, which r²SCAN tends to spread too far. A real crystal would probably trap those, on single anions or between two, and so have a gap."]}, "run_times": {"relaxation_and_ground_state": ["The learned potential PET-MAD, first guess at the structure, which DFT may not use (4 atoms): 10 s on 4 vCPUs (Intel Xeon).", "r²SCAN single point, 9 runs: from 5 s (4 atoms, 500 k-points, spin-polarised, light settings) to 13 s (8 atoms, 216 k-points, spin-polarised, light settings) on 4 vCPUs (Intel Xeon), summing to 65 s.", "r²SCAN relaxation, 3 runs (4 atoms, 4 steps): from 12 s (4,000 k-points) to 17 s (686 k-points, spin-polarised) on 4 vCPUs (Intel Xeon), summing to 42 s.", "r²SCAN single point with band energies (4 atoms, 864 k-points, bands at 140 k-points): 7 s on 4 vCPUs (Intel Xeon).", "Together these used 8.3 vCPU-minutes."]}}